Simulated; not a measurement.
{"formula": "La2Zn", "space_group": "I4/mmm", "property": "a calculation that gave no result", "of": {"calculation": "magnetocrystalline anisotropy", "settings": {"functional": "r2SCAN", "self-consistent": false}}, "method": {"name": "magnetocrystalline anisotropy, for the crystal as relaxed in r²SCAN", "program": "dft"}, "notes": ["The remaining notes are on the crystal's structure and ground state.", "r²SCAN can give a metal moments that are too large, or that the real one lacks, and can choose the wrong order."], "caution": "The crystal's structure or ground state is in some doubt; see the notes after the results.", "structure": {"cell": {"a": 3.835, "c": 12.378}, "sites": [["La", "4e", 0, 0, 0.3584], ["Zn", "2a", 0, 0, 0]], "relaxed_in": "r²SCAN", "starting_structure": "a calculated one from the Alexandria database"}, "ground_state": {"method": "r²SCAN", "program": "dft", "energy_above_hull_meV_per_atom": 0, "magnetic_order": "ferromagnetic", "kind_of_order_is_decided_in_this_method": false}, "notes_on_the_results": {"notes": ["The anisotropy is not settled, since the spins' response to spin–orbit coupling could not be solved.", "The remaining notes are on the crystal's structure and ground state.", "Learned potentials relaxed some other structures of this formula and put them higher, and DFT didn't calculate them, so one may still be lower."]}, "run_times": {"this_calculation": ["r²SCAN single point with force-theorem magnetic anisotropy, stopped by an error (3 atoms, 512 k-points, spin-polarised): 16 s on 16 vCPUs (AMD EPYC)."]}}